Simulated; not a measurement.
{"fragment": "CH3N(CH3)CH2CH2N", "formula": "C4H10N2", "face": "Ni₂Al₃(10-11)", "about": "Part of a network of reactions for the thermal atomic layer deposition of Ni2Al3 on itself. The slab was cut from the crystal at rev-vdW-DF2's lattice (a = 4.023, c = 4.895 Å), and is 8.5 Å thick, with its lowest 56% of atoms held and Al outermost. In rev-vdW-DF2 it had the lowest surface energy of 27 endings of 9 low-index faces that aren't polar, each in its smallest cell, at chemical potentials midway between those of the film's equilibria with its two neighbouring solids. In rev-vdW-DF2's tests of this slab with Cl, CO and an adatom, a finer k-mesh than the energies' moved an energy of adsorption by up to 0.01 eV (0.9%), a wider cell (where the site was the same) by 0.01 eV (0.9%), and more held layers by 0.04 eV (2.9%), where the percentages are of those energies' mean size.", "method": "Plane-wave PAW DFT. rev-vdW-DF2 made the structures and vibrations, from starts that learned potentials proposed, and r²SCAN+rVV10, optB88-vdW and RPBE are single points on those structures. optB88-vdW is close kin to rev-vdW-DF2, so their agreement shows little, and RPBE has no dispersion, so it binds large fragments too weakly. A star marks what is adsorbed. Each fragment is alone in its cell on a clean face, where a film that grows is crowded and rough. Energies are electronic, with no zero-point energy unless they say so. The slab is Al60Ni30, with its lowest 50 atoms held, in a cell of 1.21 nm² by 25 Å, with a dipole correction. Its k-mesh is 2×2 shifted for structures and 3×3 for energies, which are extrapolated from a Gaussian smearing of 0.2 eV. Each energy had a search for lower electronic states. rev-vdW-DF2's also tested for a magnet, and the other methods have spin only where it found one. Free molecules and solids were relaxed in rev-vdW-DF2 too, in cells and meshes of their own, and each method has one cutoff for them and the slab. Atoms count as bonded within 1.22 times the sum of their covalent radii plus 0.1 Å, and hollows of different stacking aren't told apart. Wavenumbers are with the slab held still, so by the reduced mass the stretch of a bond to one of its atoms is too low, by up to about half where that atom is much the lighter.", "search": "The learned potential PET-MAD relaxed 112 starts, which were made by docking it at random sites. It then tried 96 changes to the lowest. Another learned potential relaxed 144 more starts. DFT relaxed 4 of the proposed structures.", "known_errors": ["Against 9 binding energies of H, O and small molecules on Ru, Rh and Ir, derived from measurements, the mean absolute error was 0.33 eV (29% of the mean size) in rev-vdW-DF2, 0.49 (43%) in r²SCAN+rVV10, 0.33 (29%) in optB88-vdW and 0.29 (25%) in RPBE. In rev-vdW-DF2, all of them were too strong. RPBE's error is mostly that of NH₃ and two alkanes, which it binds too weakly or not at all. In rev-vdW-DF2, 7 differences between them of over 0.2 eV (0.61 on average) were 25% off, and 100% had the right sign. So rev-vdW-DF2 missed our pass mark (0.2 eV and 25%, with differences under 50% off and 85% right in sign). Trends between faces are barely tested. No measured case had a halogen, a precursor or a large ligand, or was on Mo or a compound.", "A random 75 early fragments were searched again, about three times as hard and from another seed. In rev-vdW-DF2 that found a state over 0.1 eV lower (3% of a mean formation energy) in 6 of them, by at most 0.8 eV. The larger ones among them had had about 50 to 65 starts on PET-MAD, where later ones have 112."], "first_starts_that_became_something_else_on_PET-MAD": {"cyclo[CH2CH2N(CH3)CH2NH]*": 9, "CH3N(CH3)CH2CN* + 2 H*": 5, "cyclo[CH2CH2N(CH3)2N]*": 3, "CH3N(CH3)CH2CHN* + H*": 1}, "formation_energy_eV": {"reaction": "4 CH4(g) + 2 NH3(g) → CH3N(CH3)CH2CH2N* + 6 H2(g)", "rev-vdW-DF2": 1.75, "r²SCAN+rVV10": 2.16, "optB88-vdW": 1.57, "RPBE": 3.95, "range": "2.38 eV, 101% of their mean size (0.59 eV without RPBE)", "signs": "agree"}, "in_rev-vdW-DF2": {"bonded": "N to 1 Al; N to 3 Al", "bonds_to_the_slab_Å": {"N5–Al(s)": [2.23], "N16–Al(s)": [1.94, 1.96, 2.02]}, "own_bonds_Å": {"C1–N5": 1.48, "N5–C6": 1.48, "N5–C10": 1.49, "C10–C13": 1.52, "C13–N16": 1.47}, "bader_charge_e": -1.78, "bader_charges_e": {"C1": 0.28, "N5": -1.09, "C6": 0.28, "C10": 0.29, "C13": 0.33, "N16": -1.94}, "work_function_eV": {"clean": 3.87, "with_it": 3.0}, "largest_move_of_a_slab_atom_Å": 0.4, "wavenumbers_cm-1": "65 95 120 163 201 233 275 299 313 366 377 418 453 509 625 767 898 928 987 1000 1040 1050 1073 1143 1154 1215 1234 1260 1321 1354 1382 1406 1415 1424 1433 1439 1446 1450 2864 2889 2899 2903 2908 2956 2967 2982 3014 3024", "poses_and_their_eV_above_it_on_the_structures_mesh": [["N to 1 Al; N to 3 Al", 0.0], ["N to 1 Al; N to 4 Al", 0.01], ["N to 1 Al; N to 3 Al", 0.24]], "structure_Å": "C1 0.00 0.00 2.81; H2 -0.89 -0.50 2.41; H3 0.00 -0.08 3.91; H4 0.90 -0.50 2.42; N5 0.01 1.42 2.40; C6 -1.21 2.06 2.93; H7 -2.10 1.57 2.50; H8 -1.24 1.97 4.03; H9 -1.25 3.12 2.65; C10 1.22 2.06 2.99; H11 2.07 1.39 2.79; H12 1.10 2.15 4.09; C13 1.48 3.41 2.34; H14 2.46 3.79 2.70; H15 0.72 4.15 2.64; N16 1.49 3.23 0.87; Al(s) 0.17 1.84 0.21; Al(s) 2.93 2.25 -0.02; Al(s) 1.93 4.81 -0.15"}, "run_times": ["a search for a fragment's poses with the learned potential PET-MAD (106 atoms): 865 s on 16 vCPUs (Intel Xeon).", "relaxations with a learned potential, and not DFT (106 atoms): 39 s on one shared H100.", "rev-vdW-DF2 relaxation of a slab, 5 runs (90 to 106 atoms): 31 to 230 s each on 16 vCPUs (AMD EPYC, Intel Xeon).", "rev-vdW-DF2 single point on a slab, with a search for lower electronic states, 4 runs (90 to 106 atoms): 43 to 650 s each on 16 vCPUs (AMD EPYC, Intel Xeon).", "r²SCAN+rVV10 single point on a slab, with a search for lower electronic states, 2 runs (90 to 106 atoms): 135 to 153 s each on 16 vCPUs (AMD EPYC).", "optB88-vdW single point on a slab, with a search for lower electronic states, 2 runs (90 to 106 atoms): 32 to 110 s each on 16 vCPUs (AMD EPYC, Intel Xeon).", "RPBE single point on a slab, with a search for lower electronic states, 2 runs (90 to 106 atoms): 42 to 106 s each on 16 vCPUs (AMD EPYC, Intel Xeon).", "rev-vdW-DF2 force constants of an adsorbate by finite differences in the DFT code, 3 runs (106 atoms): 642 to 1,543 s each on 16 vCPUs (AMD EPYC, Intel Xeon)."]}